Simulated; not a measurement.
{"series": "Core levels of the products of the adsorption of compounds of W on bare Ta(110)", "what_changes": "the ligands", "about": "These values are gathered from the members' own records, and the series may have further members that aren't given here. A pair of members is compared in the methods that have both. The methods disagree on it if two put it in opposite orders, each by more than any stated margin, and it's otherwise too close to tell if one is within that margin. Signs are counted likewise. A percentage is null where the mean size is within the margin. Agreement between methods doesn't show that they're right.", "quantities": [{"quantity": "W 4f7/2 binding energy from the Fermi level, in eV", "methods_and_checks": ["Plane-wave PAW DFT in VASP 6.6.1, as the difference of total energies with and without a core hole, corrected on a surface for the hole's periodic images. Each functional takes the same structure, which r²SCAN+rVV10 in our DFT code relaxed, mostly from a learned potential's proposal. Each element's binding energies are tied to one measured line, so the functionals' agreement on their size shows little, and it's their changes between members that test them. The runs have a frozen core, and on our test molecules r²SCAN's 2p shifts of Al, Si, P and S were on average 6 to 7% larger than all-electron PySCF's, by up to 0.6 eV, and some metals' were off by as large a share or more. A small shift whose initial- and final-state parts nearly cancel can be off by a larger one. A member with unlike atoms of an element gives the sort that its note names. Unless the quantity names an element, that atom can be of another element from one member to the next, as the one that binds comes first. Outside metals each face has its own zero, its vacuum level, so a change of binding energy between faces includes that of their potentials, and spectra wouldn't show it as it stands. Members can differ in their site and coverage, and their own records have the known errors."], "members": [{"member": "WCl5", "note": "4f7/2 of W in ClW, bonded to Cl, and to 4 Ta of the surface; its sort is unchecked against measurements", "r²SCAN": 30.46, "RPBE": 30.53, "PBEsol": 30.57}, {"member": "WF6", "note": "4f7/2 of W in F4W, bonded to 4 F, and to Ta of the surface; its sort is unchecked against measurements", "r²SCAN": 32.37, "RPBE": 32.33, "PBEsol": 32.33}, {"member": "W(CO)6", "note": "4f7/2 of W in C5O5W, bonded to 5 C, and to 2 Ta of the surface; its own record has a doubt; its sort is unchecked against measurements", "r²SCAN": 31.24, "RPBE": 31.24, "PBEsol": 31.22}], "agreement": {"margin": 0.1, "all methods": {"on_each_member's_sign": {"agree": 3, "disagree": 0}, "on_each_pair's_order": {"agree": 3, "disagree": 0}}, "RPBE against r²SCAN": {"on_each_member's_sign": {"agree": 3, "disagree": 0}, "on_each_pair's_order": {"agree": 3, "disagree": 0}, "mean_difference": 0.01, "mean_absolute_difference_as_percent_of_the_mean_size": 0.1, "mean_absolute_difference_in_changes_between_members_as_percent_of_their_mean_size": 5.8}, "PBEsol against r²SCAN": {"on_each_member's_sign": {"agree": 3, "disagree": 0}, "on_each_pair's_order": {"agree": 3, "disagree": 0}, "mean_difference": 0.0167, "mean_absolute_difference_as_percent_of_the_mean_size": 0.2, "mean_absolute_difference_in_changes_between_members_as_percent_of_their_mean_size": 7.9}}}, {"quantity": "shift from the substrate's own line, of a surface atom that the species has changed, in eV", "methods_and_checks": ["Plane-wave PAW DFT in VASP 6.6.1, as the difference of total energies with and without a core hole, corrected on a surface for the hole's periodic images. Each functional takes the same structure, which r²SCAN+rVV10 in our DFT code relaxed, mostly from a learned potential's proposal. Each element's binding energies are tied to one measured line, so the functionals' agreement on their size shows little, and it's their changes between members that test them. The runs have a frozen core, and on our test molecules r²SCAN's 2p shifts of Al, Si, P and S were on average 6 to 7% larger than all-electron PySCF's, by up to 0.6 eV, and some metals' were off by as large a share or more. A small shift whose initial- and final-state parts nearly cancel can be off by a larger one. A member with unlike atoms of an element gives the sort that its note names. Unless the quantity names an element, that atom can be of another element from one member to the next, as the one that binds comes first. Outside metals each face has its own zero, its vacuum level, so a change of binding energy between faces includes that of their potentials, and spectra wouldn't show it as it stands. Members can differ in their site and coverage, and their own records have the known errors."], "members": [{"member": "WCl5", "note": "4f7/2 of surface Ta bonded to 10 Ta, and to Cl of the species; its sort is unchecked against measurements", "r²SCAN": 0.49, "RPBE": 0.46, "PBEsol": 0.46}, {"member": "WF6", "note": "4f7/2 of surface Ta bonded to 10 Ta, and to F of the species; its sort is unchecked against measurements", "r²SCAN": 0.63, "RPBE": 0.6, "PBEsol": 0.61}, {"member": "W(CO)6", "note": "4f7/2 of surface Ta bonded to 10 Ta, and to 2 C and O of the species; its own record has a doubt; its sort is unchecked against measurements", "r²SCAN": 0.61, "RPBE": 0.55, "PBEsol": 0.52}], "agreement": {"margin": 0.1, "all methods": {"on_each_member's_sign": {"agree": 3, "disagree": 0}, "on_each_pair's_order": {"agree": 1, "disagree": 0, "too_close_to_tell": 2}}, "RPBE against r²SCAN": {"on_each_member's_sign": {"agree": 3, "disagree": 0}, "on_each_pair's_order": {"agree": 1, "disagree": 0, "too_close_to_tell": 2}, "mean_difference": -0.04, "mean_absolute_difference_as_percent_of_the_mean_size": 6.9, "mean_absolute_difference_in_changes_between_members_as_percent_of_their_mean_size": null}, "PBEsol against r²SCAN": {"on_each_member's_sign": {"agree": 3, "disagree": 0}, "on_each_pair's_order": {"agree": 1, "disagree": 0, "too_close_to_tell": 2}, "mean_difference": -0.0467, "mean_absolute_difference_as_percent_of_the_mean_size": 8.1, "mean_absolute_difference_in_changes_between_members_as_percent_of_their_mean_size": null}}}]}